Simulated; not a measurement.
{"formula": "YIr3P2", "space_group": "C2/m", "property": "orbital make-up of the electronic states", "method": {"name": "r²SCAN, with Löwdin's projections of the states", "program": "our DFT code", "known_error": "In our tests on 61 crystals, our DFT code and VASP agreed within 0.05 eV on a centre and 1 point on a share nine times in ten, but another choice of orbitals often changes a share by 10 to 60% of itself, and typically moves a centre by 0.1 eV, or by 0.3 for an early metal's d and 0.7 for a metal's p."}, "notes": ["Our DFT code projects the states on free atoms' orbitals, made orthogonal by Löwdin's method, and our own script averages over energy, so counts and shares are approximate.", "A shell's centre is the mean energy of the middle 80% of its filled states, over all its element's atoms, and its marks are the means around their 10% and 90% points. Its count includes its share of the bonds, so a formally empty shell has one too.", "Energies are from the Fermi level, and states are counted down to −12 eV, or −17 for Y 4d and P 3p. A shell may have gaps between its marks, so its centre is a mean and needn't be a level. Weight in a distant band can pull a mark far out, and the centre too.", "Densities of states are of both spins, and are converged to about 5%, except beside narrow peaks and in dips. Those at the Fermi level are averaged over about 0.1 eV, so beside a steep edge they take in its tail.", "The rest of the states lies in shells that aren't named, such as most elements' outer s, or in no orbital, as between the atoms. Most metals' empty p shells aren't projected on, so their neighbours' counts and shares take in part of that weight.", "The d shell of Y is wide enough to take in part of the neighbours' states, so its weight in the filled states and at the Fermi level can be too high.", "These states are calculated without spin–orbit coupling, which would split Ir 5d."], "structure": {"cell": {"a": 15.784, "b": 3.869, "c": 9.68, "beta": 107.29}, "sites": [["Y", "2a", 0, 0, 0], ["Y", "4i", 0.1518, 0, 0.6899], ["Ir", "2d", 0, 0.5, 0.5], ["Ir", "4i", 0.0411, 0, 0.3195], ["Ir", "4i", 0.2263, 0, 0.3951], ["Ir", "4i", 0.3257, 0, 0.0558], ["Ir", "4i", 0.3674, 0, 0.7914], ["P", "4i", 0.2028, 0, 0.137], ["P", "4i", 0.3641, 0, 0.5491], ["P", "4i", 0.4606, 0, 0.2218]], "relaxed_in": "r²SCAN", "starting_structure": "a calculated one from the Alexandria database"}, "values": {"filled_shells": {"Y 4d": {"electrons_per_atom": 2.2, "centre_eV": -3.63, "lower_mark_eV": -9.5, "upper_mark_eV": -0.9}, "Ir 5d": {"electrons_per_atom": 7.9, "centre_eV": -3.73, "lower_mark_eV": -6.8, "upper_mark_eV": -1.5}, "P 3p": {"electrons_per_atom": 3.5, "centre_eV": -5.94, "lower_mark_eV": -8.4, "upper_mark_eV": -2.1}}, "states_at_the_fermi_level_per_eV_per_atom": 0.2, "mean_states_per_eV_per_atom_in_ranges_from_the_fermi_level": {"−1.5 to 0 eV": 0.38, "−0.3 to 0 eV": 0.21, "0 to 0.3 eV": 0.21, "0 to 1.5 eV": 0.4}, "shares_at_the_fermi_level_percent": {"Ir 5d": 56, "P 3p": 17, "Y 4d": 15, "the rest": 11}, "states_at_the_fermi_level_per_eV_per_atom_of_its_element": {"Y 4d": 0.18, "Ir 5d": 0.22, "P 3p": 0.1}}, "ground_state": {"method": "r²SCAN", "program": "our DFT code", "energy_above_hull_meV_per_atom": 20, "magnetic_order": "none"}, "notes_on_the_results": {"notes": ["Within 1.5 eV of the Fermi level the density of states, per eV and atom and averaged over about 0.1 eV, is highest (0.77) at the lower end of that range. Within 1.5 eV of the Fermi level it is lowest (0.20) at the Fermi level.", "The remaining notes are on the crystal's structure and ground state.", "Another structure of this formula, one built by analogy with a form of YCo₃P₂, in space group Pmmn, lies 8 meV per atom below the crystal."]}, "run_times": {"this_property": ["Our DFT code, r²SCAN single point with density of states (18 atoms, 400 k-points, 2,268-point k-mesh for the density of states): 2.2 min on 16 vCPUs (AMD EPYC)."]}}